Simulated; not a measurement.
{"formula": "Eu5V3O7S6", "space_group": "Pmmn", "property": "orbital make-up of the electronic states", "method": {"name": "r²SCAN, with Löwdin's projections of the states", "program": "our DFT code", "known_error": "In our tests on 61 crystals, our DFT code and VASP agreed within 0.05 eV on a centre and 1 point on a share nine times in ten, but another choice of orbitals often changes a share by 10 to 60% of itself, and typically moves a centre by 0.1 eV, or by 0.3 for an early metal's d and 0.7 for a metal's p."}, "notes": ["Our DFT code projects the states on free atoms' orbitals, made orthogonal by Löwdin's method, and our own script averages over energy, so counts and shares are approximate.", "A shell's centre is the mean energy of the middle 80% of its filled states, over all its element's atoms, and its marks are the means around their 10% and 90% points. Its count includes its share of the bonds, so a formally empty shell has one too.", "What a shell has below the lowest energy that is counted, as in the 2s bands of N, O and F, is left out, so its count can be short.", "Energies are from the Fermi level, and states are counted down to −12 eV. A shell may have gaps between its marks, so its centre is a mean and needn't be a level. Weight in a distant band can pull a mark far out, and the centre too.", "Densities of states are of both spins, and are converged to about 5%, except beside narrow peaks and in dips. Those at the Fermi level are averaged over about 0.1 eV, so beside a steep edge they take in its tail.", "The rest of the states lies in shells that aren't named, such as most elements' outer s, or in no orbital, as between the atoms. Most metals' empty p shells aren't projected on, so their neighbours' counts and shares take in part of that weight.", "The d shell of Eu is wide enough to take in part of the neighbours' states, so its weight in the filled states and at the Fermi level can be too high.", "These states are calculated without spin–orbit coupling, which would split Eu 4f.", "The remaining notes are on the crystal's structure and ground state.", "r²SCAN can make the volume of a compound of divalent Eu 5% too small. It also binds trivalent Eu too weakly, by about 0.6 eV for each Eu atom beyond its usual error, in our test against measurement.", "r²SCAN can give a metal moments that are too large, or that the real one lacks, and can choose the wrong order."], "caution": "The crystal's structure or ground state is in some doubt; see the notes after the results.", "values": {"filled_shells": {"Eu 5d": {"electrons_per_atom": 1.2, "centre_eV": -3.54, "lower_mark_eV": -5.7, "upper_mark_eV": -1.4}, "Eu 4f": {"electrons_per_atom": 6.4, "centre_eV": -0.92, "lower_mark_eV": -1.6, "upper_mark_eV": -0.4}, "V 3d": {"electrons_per_atom": 3.2, "centre_eV": -3.02, "lower_mark_eV": -5.2, "upper_mark_eV": -0.4}, "O 2p": {"electrons_per_atom": 4.8, "centre_eV": -3.64, "lower_mark_eV": -5.2, "upper_mark_eV": -1.7}, "S 3p": {"electrons_per_atom": 4.6, "centre_eV": -2.44, "lower_mark_eV": -4.5, "upper_mark_eV": -0.9}}, "states_at_the_fermi_level_per_eV_per_atom": 0.89, "mean_states_per_eV_per_atom_in_ranges_from_the_fermi_level": {"−1.5 to 0 eV": 1.36, "−0.3 to 0 eV": 0.48, "0 to 0.3 eV": 0.62, "0 to 1.5 eV": 0.26}, "shares_at_the_fermi_level_percent": {"Eu 4f": 77, "S 3p": 9, "V 3d": 8, "O 2p": 4, "Eu 5d": 1, "the rest": 1}, "states_at_the_fermi_level_per_eV_per_atom_of_its_element": {"Eu 5d": 0.041, "Eu 4f": 2.88, "V 3d": 0.48, "O 2p": 0.11, "S 3p": 0.27}}, "structure": {"origin_choice": 2, "cell": {"a": 3.704, "b": 17.667, "c": 10.102}, "sites": [["Eu", "2a", 0.25, 0.25, 0.229], ["Eu", "4e", 0.25, 0.0866, 0.5897], ["Eu", "4e", 0.25, 0.6374, 0.0283], ["V", "2b", 0.25, 0.75, 0.3148], ["V", "4e", 0.25, 0.0566, 0.2481], ["O", "2b", 0.25, 0.75, 0.9014], ["O", "4e", 0.25, 0.1267, 0.1161], ["O", "4e", 0.25, 0.5, 0.3948], ["O", "4e", 0.25, 0.6494, 0.2906], ["S", "2a", 0.25, 0.25, 0.5355], ["S", "2a", 0.25, 0.25, 0.8586], ["S", "4e", 0.25, 0.0144, 0.8525], ["S", "4e", 0.25, 0.6316, 0.6441]], "relaxed_in": "r²SCAN", "starting_structure": "a measured one from the Crystallography Open Database"}, "ground_state": {"method": "r²SCAN", "program": "our DFT code", "energy_above_hull_meV_per_atom": 20, "magnetic_order": "ferromagnetic", "kind_of_order_is_decided_in_this_method": false}, "notes_on_the_results": {"notes": ["Within 1.5 eV of the Fermi level the density of states, per eV and atom and averaged over about 0.1 eV, is highest (2.43) at −1.10 eV. It stays above half of that from −1.43 to −0.93 eV. Unaveraged, it is under 0.002, as in a gap or a very light band, from about +0.27 to +1.12 eV.", "The remaining notes are on the crystal's structure and ground state.", "Its Eu has a moment of about 6 μB, which marks it as trivalent, or nearly so. The real trivalent ion has no moment in its ground state, since its orbital moment, which is left out here, cancels its spin. r²SCAN also puts its one empty majority-spin 4f level at or just above the Fermi level, which closes any real gap or makes it far too narrow.", "The magnetic order is undecided, since the lowest states are too close to rank with confidence.", "r²SCAN puts europium's filled 4f states too high, which often closes a gap, and then makes its magnetic order unreliable. In that functional the crystal's electrons nearly fill whole bands, so the real one may well be a semiconductor."]}, "run_times": {"this_property": ["Our DFT code, r²SCAN single point with density of states (42 atoms, 120 k-points, 504-point k-mesh for the density of states, spin-polarised): 7.7 min on 32 vCPUs (AMD EPYC)."]}}